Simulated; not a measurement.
{"material": "amorphous Zn₄₀In₂₈Sn₂₅Ga₇ oxide", "nominal_atomic_percent": {"Ga": 2.89, "In": 11.55, "O": 58.76, "Sn": 10.31, "Zn": 16.49}, "how_its_cells_were_made": "The learned potential PET-MAD-S 1.6 cooled 6 melts of about 97 atoms (starting temperature 3300 to 4100 K) at 73 to 91 K/ps, with its pressure corrected to DFT's, to 45% of their starting temperature, and then to 300 K in a few ps. VASP, in r²SCAN+rVV10 without spin, then relaxed each glass's atoms and volume at 0 K. Springs kept the hot anions from pairing. So fast a quench leaves more disorder than a real glass has, and the composition may really crystallise or unmix.", "cell": "Number 4 of 6. One cell's values scatter about the glass's.", "atoms_in_the_cell": {"Ga": 2, "In": 12, "O": 57, "Sn": 10, "Zn": 16}, "structure": {"method": "A learned potential's quench, last relaxed in r²SCAN+rVV10 by our DFT code.", "cubic_cell_side_angstrom": 10.701, "positions_angstrom": {"Ga": [[3.31, 7.79, 2.27], [0.78, 9.82, 1.81]], "In": [[7.7, 9.96, 7.52], [3.77, 4.48, 7.2], [0.06, 6.71, 1.8], [4.63, 9.62, 7.91], [8.59, 6.34, 4.53], [4.98, 7.6, 5.28], [1.94, 7.39, 9.32], [3.98, 0.23, 3.01], [7.38, 6.17, 1.79], [5.97, 2.32, 7.99], [10.17, 7.46, 7.15], [8.63, 8.75, 0.17]], "O": [[2.43, 0.15, 4.54], [8.99, 8.94, 8.77], [6.97, 4.29, 8.28], [5.71, 1.3, 3.51], [6.24, 8.26, 7.2], [8.95, 0.03, 6.0], [9.49, 7.86, 3.13], [10.42, 10.68, 3.22], [0.16, 1.01, 9.4], [10.49, 5.84, 5.48], [9.24, 3.85, 10.34], [3.54, 8.7, 9.51], [4.21, 1.73, 1.41], [1.55, 8.25, 2.42], [8.94, 6.71, 0.43], [8.64, 8.05, 5.84], [1.31, 5.52, 3.14], [10.67, 2.72, 4.83], [5.31, 5.86, 6.43], [6.78, 8.17, 1.17], [8.61, 6.23, 8.01], [0.94, 6.09, 0.01], [9.22, 5.19, 2.63], [2.59, 5.09, 5.48], [1.01, 8.77, 7.99], [5.01, 3.03, 6.32], [6.06, 9.77, 9.58], [9.95, 3.16, 7.5], [0.55, 5.92, 8.18], [0.11, 9.03, 0.32], [5.17, 4.19, 3.43], [6.71, 6.91, 3.68], [0.43, 2.75, 2.08], [8.44, 10.68, 0.76], [7.84, 4.63, 5.4], [0.83, 0.79, 6.67], [3.18, 5.71, 8.99], [6.47, 2.28, 0.16], [4.04, 6.83, 0.86], [2.65, 2.76, 3.42], [4.59, 3.57, 9.12], [3.09, 0.34, 7.81], [7.77, 1.3, 8.58], [6.19, 4.7, 0.93], [1.95, 2.79, 10.07], [7.76, 10.1, 3.75], [1.94, 0.55, 1.93], [3.61, 6.81, 3.79], [3.26, 4.38, 1.33], [5.15, 9.41, 4.27], [5.8, 6.61, 9.69], [5.96, 0.31, 6.88], [0.65, 8.59, 5.34], [3.45, 8.56, 6.46], [1.96, 3.46, 7.58], [4.26, 9.27, 1.7], [7.91, 2.62, 2.51]], "Sn": [[2.37, 2.54, 1.27], [1.09, 1.49, 3.75], [1.71, 1.67, 8.33], [5.88, 2.74, 2.07], [3.21, 4.73, 3.51], [9.49, 9.36, 4.54], [4.45, 5.1, 10.49], [6.62, 6.37, 7.9], [1.95, 9.87, 6.31], [5.11, 8.38, 0.02]], "Zn": [[9.39, 2.24, 9.19], [7.28, 3.86, 10.15], [10.67, 9.89, 9.21], [6.05, 4.13, 5.15], [1.48, 6.78, 4.75], [6.3, 0.24, 4.97], [9.78, 5.67, 9.66], [9.37, 3.4, 1.53], [8.57, 4.36, 7.11], [6.52, 8.81, 3.0], [0.66, 4.45, 6.56], [9.81, 1.68, 6.28], [10.61, 4.29, 3.75], [1.55, 4.57, 9.44], [7.02, 0.59, 10.35], [8.31, 0.76, 2.5]]}}, "density": {"method": "The volume that VASP's r²SCAN+rVV10 gave after the learned potential's quench.", "known_error": "It was 4% from the measured density (root mean square) in 45 oxide glasses and dense films.", "g_per_cm3": 6.32}, "thermal_conductivity": {"method": "Calculated by the harmonic theory of Allen and Feldman, in r²SCAN+rVV10 without spin, by our plane-wave PAW DFT code. That relaxed the cell's atoms again at its volume, to 0.003 eV/Å, and found its force constants by perturbation theory, at 500 eV and Γ. They were interpolated to 4×4×4 wavevectors, with the long-ranged forces of the Born charges. A mode's diffusivity sums its couplings to the others by the heat flux, and we gave that sum's delta function a Gaussian's standard deviation of 1 meV, which is four spacings of the lower half of the modes. The modes have Bose–Einstein statistics, and the structure is frozen at every temperature. Anharmonicity, the long free paths of sound waves, any electrons' heat and a film's interfaces are left out.", "known_error": "It usually reads low, and it failed its check on films. For about 55 bulk oxide glasses at room temperature, it gave a median 0.8 of the measured value, and 0.65 to 1.1 for eight in ten. About a quarter of those were measured as diffusivities, which we multiplied by our own heat capacities. For 19 oxide and nitride films the median was 0.8 too, but that range was 0.5 to 1.6, and it predicted the changes between one laboratory's films no better than assuming none. In–Zn and In–Ga–Zn oxides read 0.45 to 0.75, and no oxide of Hf or Zr could be checked. Other temperatures are nearly unchecked, and the cold values can be much lower still, as Si₃N₄'s was at 100 K.", "at_300_k_w_per_m_k": 0.791, "along_x_y_and_z_at_300_k_w_per_m_k": [0.768, 0.797, 0.808], "by_temperature_w_per_m_k": {"100 K": 0.448, "150 K": 0.587, "200 K": 0.682, "250 K": 0.746, "300 K": 0.791, "400 K": 0.845, "500 K": 0.874, "600 K": 0.891}}, "dielectric_response": {"method": "Perturbation theory in r²SCAN+rVV10 by our DFT code, on a shifted 2×2×2 mesh, with the ions' part from the harmonic modes at Γ. One soft mode can dominate that part in a cell.", "known_error": "These weren't themselves checked against measurements. In 356 oxide cells both constants were a median 2% above those of a method in VASP, whose static constant erred by about 25% against measured oxides. That one was 1.6 to 1.8 times too high for five of nine films with much La or Zr, and only 0.4 to 0.6 of the four highest measured constants, those of Nb₂O₅, SrTa₂O₆, LaLuO₃ and a bismuth borate.", "electronic_dielectric_constant": 4.35, "static_dielectric_constant": 18.8, "mean_born_charges_e": {"Ga": 2.89, "In": 3.29, "O": -2.1, "Sn": 4.03, "Zn": 2.12}}, "run_times": ["r²SCAN+rVV10 relaxation, perturbation theory with a field and Allen–Feldman sums in our DFT code (97 atoms): 676 s on 16 vCPUs (AMD EPYC)."]}